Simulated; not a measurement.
{"formula": "Ni2GaSeS2", "space_group": "P1", "property": "electric field gradients and quadrupole couplings", "method": {"name": "r²SCAN", "program": "our DFT code", "known_error": "In our tests on 74 crystals, none a known magnet or with a U, 83 quadrupole couplings lay typically 10% from the measured ones, but small ones can be far off, and in four salts with nearly degenerate d orbitals Fe's Mössbauer splittings were mostly 1.6 to 3 times too large."}, "notes": ["The gradients are for atoms at rest. Vzz is the tensor's principal value of largest size. A coupling is the size of eQVzz/h, for the isotope's tabulated quadrupole moment Q (Stone, IAEA, INDC(NDS)-0833, 2021). A site's number counts its element's sites in the structure's order.", "The gradient at Ni1, Ni2, Ni3 and Ni4 is less sure than the known error says. In our repeats of gradients over 0.3 × 10²¹ V/m² that passed our other checks, our DFT code's and VASP's sizes differed by over a quarter at 17 of 48 sites of Ni and 12 of 44 of Ir, against 4% of all others.", "The gradients are those of the magnetic state, whose order, uneven filling of the orbitals or slight distortion can give a site a gradient or an asymmetry that the structure's symmetry forbids. Where it makes a site's atoms differ, the largest is given. An NQR line leaves out the hyperfine field of that order, which would split it.", "The remaining notes are on the crystal's structure and ground state.", "r²SCAN's large moments can open a gap in a chalcogenide or pnictide of Fe, Co or Ni that is really a metal, as FeSe is, though a real gap may also be over twice as wide.", "r²SCAN can choose the wrong magnetic order, or give one to a crystal that really has none."], "caution": "Some of these results are doubtful; see the notes after them.", "structure": {"cell": {"a": 6.437, "b": 6.474, "c": 6.561, "alpha": 70, "beta": 78.77, "gamma": 60.87}, "sites": [["Ni", "1a", 0, 0, 0], ["Ni", "1a", 0.0487, 0.4553, 0.4809], ["Ni", "1a", 0.3882, 0.3457, 0.9805], ["Ni", "1a", 0.7027, 0.1789, 0.521], ["Ga", "1a", 0.3555, 0.8129, 0.5114], ["Ga", "1a", 0.7179, 0.6359, 0.0114], ["Se", "1a", 0.3542, 0.9644, 0.1161], ["Se", "1a", 0.7189, 0.7741, 0.6145], ["S", "1a", 0.0341, 0.1035, 0.6423], ["S", "1a", 0.0468, 0.6123, 0.119], ["S", "1a", 0.3486, 0.4431, 0.6221], ["S", "1a", 0.6975, 0.2717, 0.1539]], "relaxed_in": "r²SCAN", "starting_structure": "a calculated one from the Open Quantum Materials Database"}, "values": {"sites": {"Ni1": {"Vzz_1e21_V_per_m2": -7.65, "asymmetry": 0.43, "isotope": "61Ni", "quadrupole_coupling_size_MHz": 30.0, "highest_NQR_line_MHz": 15.4}, "Ni2": {"Vzz_1e21_V_per_m2": 13.3, "asymmetry": 0.17, "isotope": "61Ni", "quadrupole_coupling_size_MHz": 52.1, "highest_NQR_line_MHz": 26.2}, "Ni3": {"Vzz_1e21_V_per_m2": 12.1, "asymmetry": 0.16, "isotope": "61Ni", "quadrupole_coupling_size_MHz": 47.3, "highest_NQR_line_MHz": 23.7}, "Ni4": {"Vzz_1e21_V_per_m2": -9.05, "asymmetry": 0.72, "isotope": "61Ni", "quadrupole_coupling_size_MHz": 35.5, "highest_NQR_line_MHz": 19.2}, "Ga1": {"Vzz_1e21_V_per_m2": -2.68, "asymmetry": 0.75, "Vzz_axis": "at 25° to its shortest bond (to S)", "isotope": "69Ga", "quadrupole_coupling_size_MHz": 11.1, "highest_NQR_line_MHz": 6.05}, "Ga2": {"Vzz_1e21_V_per_m2": 2.95, "asymmetry": 0.9, "Vzz_axis": "at 86° to its shortest bond (to S)", "isotope": "69Ga", "quadrupole_coupling_size_MHz": 12.2, "highest_NQR_line_MHz": 6.87}, "Se1": {"Vzz_1e21_V_per_m2": -9.59, "asymmetry": 0.64}, "Se2": {"Vzz_1e21_V_per_m2": -9.92, "asymmetry": 0.95}, "S1": {"Vzz_1e21_V_per_m2": 5.47, "asymmetry": 0.33, "isotope": "33S", "quadrupole_coupling_size_MHz": 9.19, "highest_NQR_line_MHz": 4.68}, "S2": {"Vzz_1e21_V_per_m2": 6.09, "asymmetry": 0.21, "isotope": "33S", "quadrupole_coupling_size_MHz": 10.2, "highest_NQR_line_MHz": 5.15}, "S3": {"Vzz_1e21_V_per_m2": 6.29, "asymmetry": 0.05, "isotope": "33S", "quadrupole_coupling_size_MHz": 10.6, "highest_NQR_line_MHz": 5.28}, "S4": {"Vzz_1e21_V_per_m2": 6.16, "asymmetry": 0.38, "isotope": "33S", "quadrupole_coupling_size_MHz": 10.3, "highest_NQR_line_MHz": 5.29}}}, "ground_state": {"method": "r²SCAN", "program": "our DFT code", "energy_above_hull_meV_per_atom": 54, "magnetic_order": "antiferromagnetic"}, "notes_on_the_results": {"notes": ["By Löwdin's projections, Ga1's p orbital along the axis of Vzz holds 0.59 electrons, and the two across it 0.58 each on average; Ga2's p orbital along the axis of Vzz holds 0.58 electrons, and the two across it 0.58 each on average. These counts move charge from anions to cations, so they compare only between sites with like neighbours, and to about 0.03 electron. In our tests an imbalance of under 0.2 electron followed the gradient poorly.", "Where the asymmetry is near 1, Vzz's sign and axis say little.", "The remaining notes are on the crystal's structure and ground state.", "The crystal's relaxation began in space group Cc with 12 atoms in the primitive cell, and didn't keep that symmetry."]}, "run_times": {"this_property": ["Our DFT code, r²SCAN single point with electric field gradients (24 atoms, 224 k-points, spin-polarised): 8.3 min on 16 vCPUs (AMD EPYC).", "Our DFT code, r²SCAN single point (24 atoms, 224 k-points, spin-polarised): 9.8 min on 16 vCPUs (AMD EPYC).", "Together these used 4.8 vCPU-hours."]}}